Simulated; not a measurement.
{"formula": "Y7ScO12", "space_group": "C2/c", "property": "pair of antisites", "of": {"defect": "Sc and Y on each other's sites", "charge": 0}, "method": {"name": "r²SCAN supercell, relaxed in a fixed cell", "program": "dft", "known_error": "It wasn't checked against measurement; in seven tests a larger cell changed it by up to 0.34 eV, and may change it by more where the two atoms aren't neighbours or leave their sites."}, "notes": ["Two nearby atoms of unlike elements, from among Sc and Y, were exchanged in a supercell of 80 atoms that repeats every 10.5 Å, and all atoms were relaxed in the fixed cell.", "Only the neutral defect was calculated, though in a crystal with a gap a charged one may cost less.", "An element's sites are numbered in the order in which the structure lists them.", "The remaining notes are on the crystal's structure and ground state.", "The gap in r²SCAN is typically 20 to 30% too narrow, by our tests."], "values": {"energy_to_exchange_two_nearby_atoms_eV": 0.03}, "structure": {"cell": {"a": 14.833, "b": 10.518, "c": 10.51, "beta": 134.84}, "sites": [["Y", "4a", 0, 0, 0], ["Y", "4e", 0, 0.2203, 0.25], ["Y", "4e", 0, 0.7117, 0.25], ["Y", "8f", 0.216, 0.2514, 0.7176], ["Y", "8f", 0.2461, 0.4981, 0.5302], ["Sc", "4b", 0, 0.5, 0], ["O", "8f", 0.0903, 0.3738, 0.4571], ["O", "8f", 0.1003, 0.1314, 0.7436], ["O", "8f", 0.1262, 0.364, 0.0338], ["O", "8f", 0.1314, 0.1403, 0.2296], ["O", "8f", 0.1356, 0.41, 0.7628], ["O", "8f", 0.1408, 0.1008, 0.5104]], "relaxed_in": "r²SCAN", "starting_structure": "an ordered model of a disordered alloy, made by putting other elements into a structure from the Materials Project or the Crystallography Open Database and relaxing it with the learned potential PET-OMat"}, "ground_state": {"method": "r²SCAN", "program": "dft", "energy_above_hull_meV_per_atom": 14, "magnetic_order": "none"}, "notes_on_the_results": {"notes": ["The cheapest pair is Sc–Y3 (3.44 Å), whose exchange takes 0.03 eV.", "The mean distance to the atoms that were nearest to each site goes from 2.17 to 2.28 Å with Y on Sc's site (6 O) and from 2.28 to 2.17 Å with Sc on Y3's site (6 O).", "The crystal's gap in r²SCAN is 4.53 eV, and the swap leaves no level deep in it, and no free electrons or holes.", "A learned potential (PET-OMat) gave DFT its first guesses, and found no other low minimum by pushing the atoms around this pair, leaving aside any in which it goes back. Also relaxed: Sc–Y2 (3.94 Å), 0.01 eV higher; Sc–Y5 (3.43 Å), 0.01 eV higher; Sc–Y4 (3.46 Å), 0.01 eV higher; Sc–Y1 (5.26 Å), 0.02 eV higher."]}, "run_times": {"this_property": ["The learned potential PET-OMat, relaxations of a supercell with an antisite pair (80 atoms, 5 defect positions): 27 s on 16 vCPUs (Intel Xeon).", "r²SCAN relaxation in a fixed cell, 6 runs (80 atoms, 4 k-points, 4 steps): 21 to 25 s each on 16 vCPUs (AMD EPYC), summing to 2.2 min.", "r²SCAN single point, 16 runs: from 18 s (40 atoms, 54 k-points) to 81 s (80 atoms, 3×3×3 k-mesh) on 16 vCPUs (AMD EPYC), summing to 11 min.", "r²SCAN single point (40 atoms, 2×2×2 k-mesh): 21 s on 4 vCPUs (AMD EPYC).", "Together these used 3.6 vCPU-hours.", "Its runs, timed or not, include those on the perfect crystal."]}}